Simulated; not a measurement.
{"subject": "2H-MoS₂ with Sb on 1% of the S sites (3.7×10²⁰ cm⁻³)", "series": ["Dopants on 1% of the S sites of 2H-MoS₂ (3.7×10²⁰ cm⁻³)", "Sb on S in 2H-MoS₂"], "host": {"name": "2H-MoS₂", "space_group": "P6_3/mmc", "conventional_vectors_ang": {"a": [3.173, 0.0, 0.0], "b": [-1.587, 2.748, 0.0], "c": [0.0, 0.0, 12.436]}, "about": "Its lattice was relaxed beforehand in our DFT code, with r²SCAN+rVV10. It's the bulk layered crystal, and not a monolayer. Where the cell has several layers, only one holds a dopant.", "conduction_edge_at": "0.53 of the way from Γ to K", "valence_edge_at": "Γ"}, "cell": {"about": "One neutral dopant in a periodic cell with the undoped lattice, so the dopants form an ordered array, all of them substitutional, with no pairs, clusters or compensating defects. It doesn't show whether so much can be dissolved, or how much of it would be active in a real sample. In particular, one neutral dopant can't form a negative DX centre by taking another's electron.", "formula": "Mo50S99Sb", "nearest_dopants_apart_ang": 12.4, "vectors_ang": [[0.0, 0.0, -12.436], [7.933, -13.74, 0.0], [-7.933, -13.74, 0.0]]}, "structure": {"method": "r²SCAN+rVV10 in VASP 6.6.1 (our patched build), on a k-mesh of 3×3×3, through Γ, with our own optimiser. PBEsol first relaxed 6 starts with no symmetry in a cell of 72 atoms: the dopant on its site, with its neighbours moved out or in, with a bond broken in either of two ways, and shaken. r²SCAN+rVV10 then relaxed the lowest few there, each with the symmetry that it nearly had, and the best once more with no symmetry and a bond stretched. The lowest, and up to three others that might be lower at this concentration, were then relaxed in this cell. A form with less symmetry is taken only if it's lower by about 0.03 eV. In r²SCAN+rVV10, a dopant whose valence differs from the replaced atom's began with a moment, and unless one is given lost it, or was lower without it. A hybrid's own relaxation, which wasn't run, might trap a carrier that this leaves free.", "site": "S site, beside 3 Mo", "point_group": "3m", "keeps_the_site's_symmetry": true, "dopant's_move_ang": 0.4, "bonds_ang": ["Mo 2.727", "Mo 2.727", "Mo 2.727"], "the_replaced_atom's_bonds_ang": ["Mo 2.405", "Mo 2.405", "Mo 2.405"], "atoms_near_the_dopant_ang": ["Sb 0.000 0.000 0.000", "Mo 0.000 1.872 1.983", "Mo -1.621 -0.936 1.983", "Mo 1.621 -0.936 1.983", "S -1.590 -2.755 0.415", "S 1.591 2.755 0.415", "S 1.590 -2.755 0.415", "S 3.181 0.000 0.415", "S -1.591 2.755 0.415", "S -3.181 0.000 0.415", "S 0.000 1.837 -2.730", "S -1.591 -0.918 -2.730", "S 1.591 -0.918 -2.730", "S 0.000 0.000 3.476", "Mo 0.000 -3.678 1.966", "Mo 3.185 1.839 1.966", "Mo -3.185 1.839 1.966"]}, "lattice_strain": {"method": "r²SCAN+rVV10 in VASP 6.6.1 (our patched build): the doped cell's stress, less the undoped cell's and corrected for the plane waves' cutoff and the forces left on its atoms, over the host's stiffness. This is the strain that would free the cell, to first order, averaged over the dopant's orientations. It includes the free carriers' own effect. The bands below are at the undoped lattice, and the gap's further change is the undoped host's under this strain, in r²SCAN+rVV10.", "known_error": "Against measured lattices, for 17 dopants in Si, Ge, diamond, GaAs, GaSb and two oxides, the median error in the strain over the dopants' density was 0.25 Å³, or 9%, with every sign right, which passed our check. In those oxides, Nb's in SrTiO₃ was 1% too large, and Sn's in In₂O₃ 37% too small. It has no layered host.", "mean_linear_strain_percent": 0.066, "by_axis_percent": {"across c": 0.164, "along c": -0.129}, "linear_strain_over_the_dopants'_density_ang3": 1.79, "gap's_further_change_eV": -0.01}, "bands": {"method": "Each method is a self-consistent run in VASP 6.6.1 (our patched build) on the structure above, with a Gaussian smearing of 0.08 eV and no spin–orbit coupling. Our own script unfolds its orbitals by projecting them on the host's Bloch states. A doped cell's band edge is where most of the weight of the host's edge state has gone, so the dopant's own states may lie in the gap beyond it. Where the dopant splits degenerate states, an edge or valley is the mean of those that fold onto one k-point of the cell. Changes are from the same cell with no dopant, and an edge's own shift is against the mean potential at the cores of the host's atoms beyond the dopant's neighbours. A share on an atom is that of the weight within all the atoms' spheres. Carriers count as free where over half of their orbital (or 35%, if that gives a whole number of them) lies on the host's few states nearest the edge, or nearly all on its nearest dozen, and the edge itself holds some. Two filled orbitals that share one such state evenly count as one. The plane waves reach 330 eV, with the PAW files Mo_sv, S_GW and Sb_GW. The undoped host's Fermi surface for that many carriers comes from fine k-meshes of its primitive cell, in the same method, at 0 K, and gives the rigid bands' values. The unfolded band's shift and slope at one pair of k-points then give the values with the dopant, and those with the same carriers in a uniform background in its place. Those points lie away from the array's Bragg planes, on HSE06's surface for the nearest of 0.5, 1, 2 or 3 carriers in the cell. An ordered array also slows an orbital just by mixing in the host's states that it folds nearby, as a random alloy wouldn't. So the slope is divided by that which the same mixture of up to 14 of the nearest would have in the rigid bands. The Fermi level and the edges keep the array's repulsion between those states, except among nearly level ones, whose mean is taken. The optical mass is ne²/ε₀ωp², with ωp unscreened, so a measured plasma edge lies lower by about √ε∞. It has no enhancement by phonons. None of these functionals has the carriers' dynamical screening, which narrows a real doped crystal's gap, and only the hybrid has part of their exchange. The array folds host states near the valence edge onto each other, and the dopant's self-consistent potential mixes them. The scattering potential is the root-mean-square matrix element between those that first become nearly level, about 0.31 eV from the edge and 0.46 Å⁻¹ apart, times the cell's volume. Where a second band is nearly level at the same wavevector, the mean includes the element with it too, which may be zero by symmetry. In the Born approximation the rate of scattering between them goes as its square. It isn't a mobility, and says nothing of scattering between other states. It's left out where the dopant mixes them strongly with further levels.", "known_error": "The masses missed our check against measured plasma energies: for 10 pairs of host and dopant, HSE06's median error was 32%, and the meta-GGAs' 19 to 34%. In HSE06, Mo in In₂O₃ got no mass, and counts as a miss. P in Ge was within 1%, Sn in In₂O₃ about 10% too light, C in GaAs 45% too heavy, and Nb in SrTiO₃ 65% too light. Two labs' masses for Al in ZnO themselves differ by a factor of 1.8. The rise of the absorption edge, or of the Fermi level over the valence edge, missed our check: for 10 donors in oxides and GaN, HSE06's was always above the measured one, by a median of 0.24 eV, or 82%, and the meta-GGAs' by 0.23 to 0.29 eV. It had the right order in 39 of the 41 pairs of one lab's samples that differ by over 0.05 eV. The gap's narrowing by carriers missed our check: for Si in β-Ga₂O₃ and Zn in GaAs, HSE06 gave only about 12% of that inferred from measurements, and the meta-GGAs about 5%. In our tests on F in ZnO and Al in Si, a cutoff of 620 eV with finer grids moved the meta-GGAs' change of gap, Fermi level and mass by at most 1%. For Al in 54 atoms of Si, a finer k-mesh moved HSE06's by 3%, 1% and under 1%. The array's shape matters. For 147 dopants in two shapes of cell, scaled to one concentration, r²SCAN's change of gap differed by a median of 0.012 eV (28% of it), and for one in ten by over 0.04 eV, or more than its own size. Between two shapes of cell, for 120 donors and acceptors in r²SCAN, the dopant's effect on the Fermi level differed by a median of 0.006 eV (2% of its depth), and for one in ten by over 0.04 eV (9%). Its effect on the mass differed by under 4% of the mass for nine in ten. ", "r²SCAN, a meta-GGA": {"k_mesh": "3×3×3, through Γ", "spin": "It was run without spin.", "outcome": "Each dopant gives 1 free hole to the host's valence band, or 3.7×10²⁰ cm⁻³.", "undoped_gap_eV": 1.03, "gap_change_eV": -0.037, "conduction_edge": {"shift_eV": 0.004, "weight_kept_percent": 98, "on_the_dopant_percent": 0.3}, "valence_edge": {"shift_eV": 0.04, "weight_kept_percent": 97, "on_the_dopant_percent": 1.7}, "next_valleys": [{"band": "conduction", "at": "K", "from_the_edge_when_undoped_eV": 0.064, "change_eV": 0.017}], "free_holes": {"with_the_dopant": {"fermi_level_below_the_valence_edge_eV": 0.221, "fermi_level_below_the_conduction_edge_eV": 1.214, "optical_mass_in_electron_masses": 0.842, "unscreened_plasma_energy_eV": 0.777}, "undoped_in_a_uniform_background": {"gap_change_eV": 0.004, "fermi_level_below_the_valence_edge_eV": 0.24, "optical_mass_in_electron_masses": 0.778, "unscreened_plasma_energy_eV": 0.809}, "undoped_with_rigid_bands": {"fermi_level_below_the_valence_edge_eV": 0.241, "optical_mass_in_electron_masses": 0.776, "optical_mass_by_axis": {"across c": 0.733, "along c": 0.879}, "unscreened_plasma_energy_eV": 0.809, "states_at_the_fermi_level_per_eV_cm3": 2.3e+21}, "rigid_bands'_change_with_spin_orbit_coupling": {"fermi_level's_depth_eV": 0.0, "optical_mass_percent": 0}}, "band_at_the_fermi_surface": {"slope_over_the_undoped_band's": 0.92, "with_only_the_seven_nearest_put_down_to_the_array": 0.92, "with_the_array's_own_slowing": 0.86, "weight_kept_percent": 89, "on_the_dopant_percent": 3.3, "mostly_in_its_shell": "p", "on_the_replaced_atom_when_undoped_percent": 0.3}, "scattering_potential_for_holes_eV_ang3": 63.0}, "TASK, a meta-GGA made for band gaps": {"k_mesh": "3×3×3, through Γ", "spin": "It was run without spin.", "outcome": "Each dopant gives 1 free hole to the host's valence band, or 3.7×10²⁰ cm⁻³.", "undoped_gap_eV": 1.226, "gap_change_eV": -0.046, "conduction_edge": {"shift_eV": 0.0, "weight_kept_percent": 97, "on_the_dopant_percent": 0.3}, "valence_edge": {"shift_eV": 0.046, "weight_kept_percent": 97, "on_the_dopant_percent": 1.5}, "next_valleys": [{"band": "conduction", "at": "K", "from_the_edge_when_undoped_eV": -0.072, "change_eV": 0.024}], "free_holes": {"with_the_dopant": {"fermi_level_below_the_valence_edge_eV": 0.231, "fermi_level_below_the_conduction_edge_eV": 1.411, "optical_mass_in_electron_masses": 0.803, "unscreened_plasma_energy_eV": 0.796}, "undoped_in_a_uniform_background": {"gap_change_eV": 0.003, "fermi_level_below_the_valence_edge_eV": 0.252, "optical_mass_in_electron_masses": 0.744, "unscreened_plasma_energy_eV": 0.827}, "undoped_with_rigid_bands": {"fermi_level_below_the_valence_edge_eV": 0.252, "optical_mass_in_electron_masses": 0.743, "optical_mass_by_axis": {"across c": 0.702, "along c": 0.842}, "unscreened_plasma_energy_eV": 0.827, "states_at_the_fermi_level_per_eV_cm3": 2.2e+21}}, "band_at_the_fermi_surface": {"slope_over_the_undoped_band's": 0.93, "with_only_the_seven_nearest_put_down_to_the_array": 0.92, "with_the_array's_own_slowing": 0.86, "weight_kept_percent": 89, "on_the_dopant_percent": 3.0, "mostly_in_its_shell": "p", "on_the_replaced_atom_when_undoped_percent": 0.3}, "scattering_potential_for_holes_eV_ang3": 62.0, "notes": ["In this method the undoped conduction band has another state 0.07 eV further into the gap than the edge that is followed, and so a narrower gap than is given."]}, "LAK, a meta-GGA made for gaps and bonding": {"k_mesh": "3×3×3, through Γ", "spin": "It was run without spin.", "outcome": "Each dopant gives 1 free hole to the host's valence band, or 3.7×10²⁰ cm⁻³.", "undoped_gap_eV": 1.08, "gap_change_eV": -0.043, "conduction_edge": {"shift_eV": 0.004, "weight_kept_percent": 98, "on_the_dopant_percent": 0.3}, "valence_edge": {"shift_eV": 0.047, "weight_kept_percent": 97, "on_the_dopant_percent": 1.8}, "next_valleys": [{"band": "conduction", "at": "K", "from_the_edge_when_undoped_eV": 0.038, "change_eV": 0.019}], "free_holes": {"with_the_dopant": {"fermi_level_below_the_valence_edge_eV": 0.221, "fermi_level_below_the_conduction_edge_eV": 1.259, "optical_mass_in_electron_masses": 0.835, "unscreened_plasma_energy_eV": 0.78}, "undoped_in_a_uniform_background": {"gap_change_eV": 0.002, "fermi_level_below_the_valence_edge_eV": 0.243, "optical_mass_in_electron_masses": 0.773, "unscreened_plasma_energy_eV": 0.811}, "undoped_with_rigid_bands": {"fermi_level_below_the_valence_edge_eV": 0.243, "optical_mass_in_electron_masses": 0.772, "optical_mass_by_axis": {"across c": 0.735, "along c": 0.859}, "unscreened_plasma_energy_eV": 0.812, "states_at_the_fermi_level_per_eV_cm3": 2.3e+21}}, "band_at_the_fermi_surface": {"slope_over_the_undoped_band's": 0.92, "with_only_the_seven_nearest_put_down_to_the_array": 0.92, "with_the_array's_own_slowing": 0.85, "weight_kept_percent": 88, "on_the_dopant_percent": 3.8, "mostly_in_its_shell": "p", "on_the_replaced_atom_when_undoped_percent": 0.3}, "scattering_potential_for_holes_eV_ang3": 77.0}, "no_result": {"HSE06": "It wasn't run in this cell."}, "agreement": "The methods agree on the number of free carriers. At the undoped lattice the gap narrows in r²SCAN, TASK and LAK. Against the rigid bands', the optical mass rises in r²SCAN, TASK and LAK."}, "run_times": ["PBEsol relaxation of a doped cell in VASP, 6 runs (72 atoms): 698 to 1,100 s each on 8 vCPUs (AMD EPYC).", "r²SCAN+rVV10 relaxation of a doped cell in VASP, 3 runs (72 to 150 atoms): 1,434 to 2,807 s each on 32 vCPUs (AMD EPYC, Intel Xeon).", "r²SCAN bands of the doped cell in VASP (150 atoms): 2,396 s on 32 vCPUs (Intel Xeon).", "r²SCAN bands of the undoped cell in VASP (150 atoms): 2,522 s on 32 vCPUs (AMD EPYC).", "r²SCAN bands of the undoped cell with carriers in a uniform background in VASP (150 atoms): 1,957 s on 32 vCPUs (AMD EPYC).", "TASK bands of the doped cell in VASP (150 atoms): 2,702 s on 32 vCPUs (Intel Xeon).", "TASK bands of the undoped cell in VASP (150 atoms): 1,918 s on 32 vCPUs (Intel Xeon).", "TASK bands of the undoped cell with carriers in a uniform background in VASP (150 atoms): 2,152 s on 32 vCPUs (AMD EPYC).", "LAK bands of the doped cell in VASP (150 atoms): 3,275 s on 32 vCPUs (Intel Xeon).", "LAK bands of the undoped cell in VASP (150 atoms): 2,314 s on 32 vCPUs (Intel Xeon).", "LAK bands of the undoped cell with carriers in a uniform background in VASP (150 atoms): 1,443 s on 32 vCPUs (AMD EPYC).", "r²SCAN+rVV10 stress of the doped cell in VASP (150 atoms): 5,381 s on 32 vCPUs (AMD EPYC).", "r²SCAN+rVV10 stress of the undoped cell in VASP (150 atoms): 3,238 s on 32 vCPUs (AMD EPYC)."]}